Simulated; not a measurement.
{"formula": "Tl3Au2Br7", "space_group": "I4/mmm", "property": "relaxed structure and formation energy", "method": {"name": "r²SCAN+rVV10", "program": "our DFT code"}, "notes": ["A learned potential took the relaxation's first steps, and DFT finished it. No distortion of lower symmetry was looked for, except any that an order of spins or orbitals brings, so the crystal may be unstable against one.", "The values with spin–orbit coupling rest on a further run, with no atom moved. All the others leave it out. In our tests on six compounds, our DFT code and VASP differed by 0.01 eV per atom on average in the coupling's effect on the formation energy.", "The hull is built from a list of measured and predicted phases of these elements, in the same method. Most of those were relaxed by a learned potential and then loosely by DFT, which in a few left the potential's cell as it was.", "In our tests the cohesive energies of 22 transition metals missed by 0.4 eV per atom on average, and a compound carries its elements' errors in proportion.", "Without spin–orbit coupling, which lowers free atoms of Tl, Pb, Bi and Po, the cohesive energy is too high.", "The states at the Fermi level are averaged over about 0.1 eV.", "A label such as Tl1 counts that element's sites, in the structure's order.", "The formation energy is relative to hcp Tl, fcc Au and solid Br₂.", "Our list of phases has no other structure of this formula, so none was compared."], "caution": "Some of these results are doubtful; see the notes after them.", "values": {"formation_energy_eV_per_atom": -0.548, "energy_above_hull_meV_per_atom": 44, "cohesive_energy_eV_per_atom": 2.64, "band_gap_eV": 0.0, "states_at_fermi_level_per_eV_per_atom": 0.12, "unenhanced_sommerfeld_coefficient_mJ_per_K2_per_mol_of_atoms": 0.29, "density_g_per_cm3": 7.04, "volume_Å3_per_atom": 30.81, "magnetic_order": "none", "formation_energy_with_spin_orbit_eV_per_atom": -0.497, "band_gap_with_spin_orbit_eV": 0.0, "states_at_fermi_level_with_spin_orbit_per_eV_per_atom": 0.13, "dimensions_of_bonding": 3, "is_polar": false, "nearest_neighbours_Å": {"Au–Br": 2.63, "Tl–Br": 3.17}, "neighbours": {"Tl1": "12 Br (8 at 3.64 and 4 at 3.75 Å) [TlBr₁₂ cuboctahedron]", "Tl2": "9 Br (1 at 3.17, 4 at 3.44 and 4 at 3.80 Å)", "Au": "6 Br (1 at 2.63, 1 at 2.65 and 4 at 2.66 Å) [AuBr₆ octahedron]", "Br1": "2 Au at 2.63 Å (180° apart) and 4 Tl at 3.75 Å", "Br2": "1 Au at 2.65 Å and 5 Tl (1 at 3.17 and 4 at 3.80 Å)", "Br3": "2 Au at 2.66 Å (174° apart) and 4 Tl (2 at 3.44 and 2 at 3.64 Å)"}, "lowest_mixture_of_other_formulas": [{"formula": "TlAuBr3", "space_group": "P2_1/c", "share_of_atoms": 0.833, "formation_energy_eV_per_atom": -0.519, "structure_is_by_analogy": true}, {"formula": "TlBr", "space_group": "Pm-3m", "share_of_atoms": 0.167, "formation_energy_eV_per_atom": -0.954, "structure_is_from": "the Materials Project"}], "energy_above_that_mixture_meV_per_atom": 44}, "structure": {"cell": {"a": 5.308, "c": 26.249}, "sites": [["Tl", "2a", 0, 0, 0], ["Tl", "4e", 0, 0, 0.1783], ["Au", "4e", 0, 0, 0.3998], ["Br", "2b", 0, 0, 0.5], ["Br", "4e", 0, 0, 0.299], ["Br", "8g", 0, 0.5, 0.0949]], "relaxed_in": "r²SCAN+rVV10", "before_relaxation": {"source": "a calculated one from the Alexandria database", "space_group": "I4/mmm", "cell": {"a": 5.448, "c": 26.603}, "sites": [["Tl", "2a", 0, 0, 0], ["Tl", "4e", 0, 0, 0.1782], ["Au", "4e", 0, 0, 0.4001], ["Br", "2b", 0, 0, 0.5], ["Br", "4e", 0, 0, 0.3002], ["Br", "8g", 0, 0.5, 0.0954]]}}, "notes_on_the_results": {"notes": ["Through its 12 Br, Tl1 shares faces with 6 Tl and 8 Au, and corners with 12 Tl. Through its 9 Br, Tl2 shares faces with 5 Tl and 4 Au, edges with 4 Tl, and corners with 8 Tl and 1 Au. Through its 6 Br, Au shares faces with 8 Tl, and corners with 1 Tl and 5 Au (Au–Br–Au 174 to 180°).", "No lower state came from starting with parallel or opposed spins.", "In our runs, under 1% of the halogen-rich crystals that began from a measured structure were metals without moments. So the real crystal may distort, split its valences or take moments, and have a gap, though HSE06 seldom opened one in such a metal's own structure."], "on_the_method": {"known_error": "On compounds with a large volume per atom in our tests, it missed measured formation enthalpies by 0.06 eV per atom and volumes by 1.7% on average. Its competing phases and elements may have used any of our builds. Put on one zero, their energies agreed within 0.13 meV per atom in nine of ten, but about one magnetic run in fifty ended in another state."}}, "run_times": {"relaxation_and_ground_state": ["The learned potential PET-MAD, first guess at the structure, which DFT may not use (12 atoms): 15 s on 4 vCPUs (AMD EPYC).", "Our DFT code, r²SCAN+rVV10 single point, 5 runs (12 atoms): from 11 s (64 k-points, light settings) to 27 s (64 k-points, spin-polarised, light settings) on 4 vCPUs (Intel Xeon), summing to 97 s.", "Our DFT code, r²SCAN+rVV10 single point, 4 runs (24 atoms, 32 k-points, spin-polarised, light settings): 14 to 24 s each on 16 vCPUs (Intel Xeon), summing to 74 s.", "Our DFT code, r²SCAN+rVV10 relaxation, 2 runs (12 atoms): 22 s (100 k-points, 6 steps) and 24 s (256 k-points, 3 steps) on 16 vCPUs (Intel Xeon).", "Our DFT code, r²SCAN+rVV10 single point with band energies (12 atoms, 128 k-points, bands at 92 k-points): 12 s on 16 vCPUs (Intel Xeon).", "Our DFT code, r²SCAN+rVV10 single point with density of states (12 atoms, 64 k-points, 512-point k-mesh for the density of states): 15 s on 16 vCPUs (Intel Xeon).", "Our DFT code, r²SCAN+rVV10+SOC single point with density of states (12 atoms, 64 k-points, 512-point k-mesh for the density of states): 34 s on 16 vCPUs (Intel Xeon).", "Together these used 56 vCPU-minutes."]}}